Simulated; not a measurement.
{"formula": "BaSrO2", "space_group": "R-3m", "property": "point defect", "of": {"defect": "O vacancy"}, "method": {"name": "r²SCAN supercell at one k-point, searched from several starting structures in PBEsol, corrected for its size, and set against HSE06's band edges", "program": "VASP 6.6.1, with our DFT code for the band edges and the permittivity, and pydefect 0.10.1 for the correction", "known_error": "Seven anion vacancies' levels were 0.6 eV from measured ones on average; formation energies were 0.5 eV off for Schottky and Frenkel pairs, nearly all in halides, and a like calculation of neutral oxygen vacancies was 0.8 eV off."}, "notes": ["Charges from +2 to 0 were calculated, in a supercell of 48 atoms whose images lie 10.0 Å apart. There, at one mean-value k-point, away from Γ, VASP relaxed five defect structures with PBEsol, and then, with r²SCAN, the best at each charge that the defect held. A relaxation stops, often at its first step in the second functional, once it is predicted to gain under 4 meV more in the first or 8 meV in the second, and that gain is counted. One that runs out of steps may have up to 50 meV left. The size correction (after Kumagai and Oba) uses a static permittivity of 28 to 29 by axis.", "The remaining notes are on the crystal's structure and ground state.", "The gap in r²SCAN is typically 20 to 30% too narrow, by our tests."], "caution": "Some of these results are doubtful; see the notes after them.", "structure": {"cell": {"a": 3.775, "c": 18.621}, "sites": [["Ba", "3a", 0, 0, 0], ["Sr", "3b", 0, 0, 0.5], ["O", "6c", 0, 0, 0.2448]], "relaxed_in": "r²SCAN", "starting_structure": "a calculated one from the Materials Project"}, "values": {"host_band_gap_eV": 4.0, "stable_charges": [2, 1, 0], "further_charges_may_be_stable": true, "transition_levels": [{"charges": "+2/+1", "above_valence_band_eV": 2.6, "below_conduction_band_eV": 1.4}, {"charges": "+1/0", "above_valence_band_eV": null, "below_conduction_band_eV": null}], "formation_energy_with_fermi_level_at_valence_band_top_eV": {"+2": -5.33, "+1": -2.73, "0": null}, "formation_energy_with_fermi_level_in_mid_gap_eV": -1.33, "growth_for_these_energies": {"favours_the_defect": "most", "chemical_potentials_from_elements_at_0_K_eV": {"O": -5.46}, "in_equilibrium_with": ["the phases into which the crystal would decompose, in its place", "solid BaO from the Materials Project", "solid Ba₂O from our own calculations"]}, "opposite_growth": {"chemical_potentials_from_elements_at_0_K_eV": {"O": -1.1}, "in_equilibrium_with": ["the phases into which the crystal would decompose, in its place", "O₂ gas at 1000 K and 1 bar"], "adds_to_formation_energy_eV": 4.36}, "unpaired_electrons": {"+2": 0, "+1": 1}, "capture_of_a_carrier": {"charge_before": 1, "captures": "hole", "zero_phonon_line_eV": 2.6, "relaxation_energy_eV": 0.68, "mean_phonon_energy_meV": 40, "huang_rhys_factor": 17.2, "classical_barrier_to_nonradiative_capture_eV": 1.34, "emission_peak_if_radiative_eV": 1.92, "emission_width_at_300_K_eV": 0.48}}, "ground_state": {"method": "r²SCAN", "program": "our DFT code", "energy_above_hull_meV_per_atom": 23, "magnetic_order": "none"}, "notes_on_the_results": {"notes": ["Aligned by the mean electrostatic potential, HSE06's valence-band top lies 0.74 eV below r²SCAN's, and its conduction-band bottom 0.32 eV above r²SCAN's, whose gap is 2.94 eV with the supercell's settings. Unless it is said below, a deep level stays put while those edges move, so its depth changes by that edge's shift.", "The level (+1/0) isn't given: a further electron may well be held like the one before it, but this method can't show how deeply. It isn't known whether the defect can turn negative.", "At a charge of +2, its 3 nearest Sr (at first 2.62 Å away) move about 0.2 Å outwards, and its 3 nearest Ba (at first 2.73 Å away) move about 0.15 Å outwards. At a charge of +1, with one unpaired electron and 69% of the atoms' spin on three Ba and three Sr, its 3 nearest Sr (at first 2.62 Å away) move about 0.15 Å outwards, and its 3 nearest Ba (at first 2.73 Å away) move about 0.1 Å outwards.", "These energies put the crystal 23 meV per atom above its competing phases of other formulas, which is within the functional's error, so it is taken as level with them, which narrows the chemical potentials' range or fixes them.", "At a charge of +1 the defect can capture a hole from the valence-band top, which frees 2.60 eV. The atoms then move, by 1.9 amu^½ Å in mass-weighted distance, and give 0.68 eV to phonons, so the emission peaks at 1.92 eV. Of that relaxation, 0.41 eV is the correction for the cell's size, mostly for the ions' polarisation beyond it. The motion and its forces are only those within the cell. By the forces that set off that motion, the phonons' mean energy is 40 meV, and so the Huang–Rhys factor is 17. That makes the band 0.39 eV wide at half its height in the cold, and 0.48 eV at 300 K. The two states' parabolas cross 1.3 eV up, which is the classical barrier to capture without light. Any error in HSE06's gap passes into these energies. Stiff modes rule the phonons' mean energy, so the Huang–Rhys factor is a lower bound. The hole is taken from its band's edge, though by this method it first traps itself in this crystal, by 0.42 eV, which would lower the zero-phonon line by as much. In our tests in GaN, this method's emission peaks were 0.15 to 0.9 eV too low.", "These further numbers aren't settled. By r²SCAN's own states, at +2, +1 and 0, (+1/0) lies 0.68 eV inside the conduction band. A carrier in a wide orbital is counted from its band edge there, and moves with it from r²SCAN to HSE06. The energy of so spread an electron depends on the cell. At its one k-point, the perfect crystal's lowest empty level lies 0.41 eV above the conduction-band bottom.", "These numbers aren't settled, and are only for information. With the Fermi level at the valence-band top, the formation energy came out at 1.26 eV or less at a charge of 0. A bound isn't a run's energy, but that of the next charge with a weakly bound carrier added.", "O₂ is taken as no richer than at 1000 K and 1 bar, and all else is at 0 K. With the Fermi level less than 2.73 eV above the valence-band top its energy is below zero, so it would form until it had pushed the Fermi level back.", "HSE06 often makes so wide a gap too narrow, by a few tenths of an eV or, in the widest, by over 2 eV, so levels may lie further from one edge or both than is given, and one just inside the true gap may be missed. The edges' error also passes into the formation energies of charged states, and of those with a shallow or localised carrier.", "The remaining notes are on the crystal's structure and ground state.", "Learned potentials relaxed some other structures of this formula and put them higher, and DFT didn't calculate them, so one may still be lower."]}, "run_times": {"this_property": ["Our DFT code, r²SCAN single point (4 atoms, 108 k-points): 3 s on 4 vCPUs (Intel Xeon 6975P-C).", "Our DFT code, HSE06 single point (4 atoms, 64 k-points): 4 s on 16 vCPUs (AMD EPYC).", "Our DFT code, r²SCAN single point with band energies (4 atoms, 256 k-points, bands at 4 k-points): 4 s on 4 vCPUs (AMD EPYC 9R45).", "Our DFT code, r²SCAN DFPT Γ-point phonons, permittivity and Born charges with their ground state (4 atoms, 108 k-points, further k-points of its own for the field's response): 30 s on 4 vCPUs (Intel Xeon Platinum 8259CL).", "pydefect, finite-size charge corrections, 7 runs: 2 to 3 s each on 4 vCPUs (AMD EPYC), summing to 18 s.", "Its runs, timed or not, include those on the perfect crystal, and any on an element, but not those behind its hull of competing phases."]}}